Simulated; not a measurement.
{"formula": "Ta6MoFe", "space_group": "I4/mmm", "property": "altermagnetism and spin splitting", "method": {"name": "r²SCAN", "program": "dft", "known_error": "Its classing of a given order agreed with a second analysis for all 137 antiferromagnets in our tests, so it is as sure as the calculated order and structure."}, "notes": ["In the calculated order, spins are opposed in all of the Fe–Fe pairs at 4.51 Å and in none at 6.38 Å. The real crystal's pattern can be another.", "The values leave out spin–orbit coupling.", "The remaining notes are on the crystal's structure and ground state.", "r²SCAN puts the magnetic metals Cr, Fe and Co too low in energy beside many of their compounds, so one that has been made can seem unstable, most of all where that element is among its competing phases.", "r²SCAN can give a metal moments that are too large, or that the real one lacks, and can choose the wrong order."], "values": {"is_altermagnet": false, "largest_spin_moment_within_a_sphere_μB": 1.64}, "structure": {"cell": {"a": 4.509, "c": 13.221}, "sites": [["Ta", "4e", 0, 0, 0.2496], ["Ta", "8g", 0, 0.5, 0.1176], ["Mo", "2a", 0, 0, 0], ["Fe", "2b", 0, 0, 0.5]], "relaxed_in": "r²SCAN", "starting_structure": "a calculated one from the Alexandria database"}, "ground_state": {"method": "r²SCAN", "program": "dft", "energy_above_hull_meV_per_atom": 37, "magnetic_order": "antiferromagnetic"}, "notes_on_the_results": {"notes": ["It isn't an altermagnet, since a translation takes one spin's atoms to the other's, which makes the two spins' bands the same at every k-point. None of the orders that were searched is one."]}}